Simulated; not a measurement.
{"formula": "Tm4(Te4O10)(SO4)4", "space_group": "P-1", "property": "refractive index and optical absorption", "method": {"name": "r²SCAN by independent particles, moved to HSE06's gap, without excitons, local fields, phonons or spin–orbit coupling", "program": "our DFT code", "known_error": "We have no test with 4f electrons held in the core, and in our tests on 54 other crystals with direct gaps over 1.2 eV, it missed the refractive index measured below the gap by 3% on average."}, "notes": ["Local fields, which are strong in a molecule or a molecular ion, would lower the index most along its bonds, and can halve the birefringence. If p, d or f levels of Te form a band edge, spin–orbit coupling mixes them, which can brighten a weak or forbidden transition, though not one that parity forbids, and can shrink the spread between polarisations. The 4f electrons of Tm are held in the core, so every transition from or to them is missing, and the real crystal can absorb light below these onsets.", "Coordinates of k are in the reciprocal axes of the conventional cell.", "The remaining notes are on the crystal's structure and ground state.", "Tm is calculated as trivalent, with its 4f electrons held in the core, so their moment and levels are left out. Its PAW file is pslibrary's, regenerated with an added f projector that was set by agreement with VASP.", "Tm's empty 4f level may really lie below the conduction band, and narrow the gap.", "The gap in r²SCAN is usually too narrow, unless a real 4f level lies inside it.", "The ground state's values with spin–orbit coupling are our DFT code's without it, plus the changes that VASP finds in r²SCAN, since our DFT code can't add it with our PAW files that hold 4f electrons in the core."], "structure": {"cell": {"a": 5.354, "b": 8.223, "c": 13.249, "alpha": 88.67, "beta": 87.47, "gamma": 72.76}, "sites": [["Tm", "2i", 0.0958, 0.2303, 0.3793], ["Tm", "2i", 0.2339, 0.2257, 0.8737], ["Te", "2i", 0.4495, 0.573, 0.3641], ["Te", "2i", 0.4581, 0.4447, 0.1164], ["S", "2i", 0.1152, 0.0839, 0.1263], ["S", "2i", 0.2684, 0.0779, 0.6211], ["O", "2i", 0.0526, 0.1891, 0.2185], ["O", "2i", 0.1294, 0.5886, 0.1327], ["O", "2i", 0.1034, 0.9835, 0.8925], ["O", "2i", 0.1505, 0.1667, 0.7147], ["O", "2i", 0.1534, 0.1968, 0.0426], ["O", "2i", 0.1498, 0.9443, 0.5978], ["O", "2i", 0.2172, 0.2068, 0.5383], ["O", "2i", 0.2534, 0.5659, 0.5768], ["O", "2i", 0.3092, 0.4016, 0.332], ["O", "2i", 0.3583, 0.944, 0.1391], ["O", "2i", 0.3898, 0.406, 0.9619], ["O", "2i", 0.4086, 0.419, 0.7727], ["O", "2i", 0.4473, 0.9947, 0.3685]], "relaxed_in": "r²SCAN", "starting_structure": "a measured one from the Crystallography Open Database"}, "values": {"refractive_index_at_long_wavelengths": 1.77, "electronic_permittivity": 3.15, "refractive_index_at_589_nm": 1.8, "refractive_index_at_589_nm_by_polarisation": {"at 30° from b": 1.75, "at 18° from a": 1.81, "at 11° from c": 1.85}, "birefringence_at_long_wavelengths": 0.091, "birefringence_at_589_nm": 0.102, "abbe_number": 41, "onset_of_direct_absorption_at_1_per_μm_eV": 5.3, "onset_above_band_gap_eV": 0.11, "onset_of_direct_absorption_at_10_per_μm_eV": 5.45, "direct_absorption_at_589_nm_per_μm": 0, "efficiency_of_an_ideal_solar_cell_0.5_μm_thick_by_direct_absorption_percent": 0.0}, "ground_state": {"method": "r²SCAN", "program": "our DFT code", "energy_above_hull_meV_per_atom": 0, "magnetic_order_without_4f_moments": "none"}, "notes_on_the_results": {"notes": ["Every transition is moved up by 0.91 eV, which makes the least direct gap 5.19 eV, as in HSE06. That is also its band gap.", "The transition across r²SCAN's least direct gap, at a point near k = (0.44, 0.29, −0.02), is weak: its Kane energy 2|p|²/m is 0.03 eV, as a mean over polarisations. The first transition at that point whose mean Kane energy is 1 eV or more lies 1.31 eV higher.", "Some polarisation reaches 1 per μm at 5.25 eV, and at 5.72 eV all of them do, a spread of 0.47 eV. The first polarisation lies nearly perpendicular to the ab plane and the last nearly perpendicular to the ac plane, 81° apart.", "Up to 12 eV, the mean ε₂, smoothed by 0.1 eV, has peaks of 2.6 at 6.9 eV, 3.5 at 9.1 eV and 3.6 at 11.5 eV.", "The onsets share the error of HSE06's gap. In our tests on crystals other than halides to which it gave 4 to 6 eV, HSE06 missed 14 measured band gaps by 0.4 eV on average, nearly always too narrow, and 28 edges of absorption by as much, either way."]}, "run_times": {"this_property": ["Our DFT code, HSE06 single point with band energies (38 atoms, 16 k-points, bands at 7 k-points): 6.8 min on 32 vCPUs (AMD EPYC).", "Our DFT code, r²SCAN single point with independent-particle optics (38 atoms, 36 k-points, 281 bands, k·p interpolation between the k-points): 92 s on 16 vCPUs (AMD EPYC).", "Our DFT code, r²SCAN single point with independent-particle optics (38 atoms, 36 k-points, 1 k-point for the optics, 87 empty bands): 29 s on 16 vCPUs (AMD EPYC).", "Together these used 4.2 vCPU-hours."]}}